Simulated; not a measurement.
{"formula": "Tl3MnCr2S6", "space_group": "C2/m", "property": "plasma frequency and Fermi velocity", "method": {"name": "r²SCAN", "program": "The DFT code and BoltzTraP2 26.3.1", "known_error": "In our tests on 28 metals, its plasma frequencies missed the measured ones by 13% in the median and were mostly too high, most of all in the magnets Fe and FeSn, at 1.7 and 2.6 times the measured."}, "notes": ["BoltzTraP2 interpolated the bands from 257 irreducible k-points. The sums over the Fermi surface are at 300 K, without spin–orbit coupling. The plasma frequency is Drude's, unscreened. All electrons are taken to have one mean free path λ, which isn't calculated. Correlations that make electrons heavier are left out.", "These are the figures of the magnetic order that is given, and can change much with that order.", "The remaining notes are on the crystal's structure and ground state.", "Without a U, r²SCAN can turn an insulating sulfide or selenide with moments into a metal, as r²SCAN did GaV₄S₈ in our tests, though most such metals had no gap in HSE06 either.", "r²SCAN can give a metal moments that are too large, or that the real one lacks, and can choose the wrong order."], "values": {"plasma_frequency_eV": 1.61, "rms_fermi_velocity_1e5_m_per_s": 2.75, "resistivity_times_mean_free_path_1e-16_ohm_m2": 57.4, "lowest_plasma_frequency_eV": 1.39, "highest_plasma_frequency_eV": 1.94, "resistivity_times_mean_free_path_along_best_axis_1e-16_ohm_m2": 43.8, "resistivity_times_mean_free_path_along_worst_axis_1e-16_ohm_m2": 70.9, "spin_polarisation_of_current_percent": 98}, "structure": {"cell": {"a": 6.258, "b": 10.879, "c": 7.628, "beta": 105.62}, "sites": [["Tl", "2a", 0, 0, 0], ["Tl", "4g", 0, 0.3345, 0], ["Mn", "2d", 0, 0.5, 0.5], ["Cr", "4h", 0, 0.1668, 0.5], ["S", "4i", 0.2215, 0, 0.6714], ["S", "8j", 0.2274, 0.3305, 0.6766]], "relaxed_in": "r²SCAN", "starting_structure": "a calculated one from the Alexandria database"}, "ground_state": {"method": "r²SCAN", "program": "dft", "energy_above_hull_meV_per_atom": 26, "magnetic_order": "ferromagnetic"}, "notes_on_the_results": {"notes": ["The plasma frequency is 1.94 eV at 11° from [10−1], 1.46 along b and 1.39 at 22° from the normal to the bc plane, with a root mean square of 1.61.", "The resistivity times λ is 43.8 × 10⁻¹⁶ Ω m² at 18° from c, 65.4 along b and 70.9 at 18° from the normal to the bc plane, with a harmonic mean of 57.4.", "The mean plasma frequency is 1.61 eV for the majority spin and 0.16 eV for the minority spin, which add in squares. In these sums the two spins have 0.27 and 0.00 states per eV and atom. With one relaxation time, the current's spin polarisation is 98%, in favour of the majority spin."]}, "run_times": {"this_property": ["r²SCAN single point with band energies, 3 runs (12 atoms, 8×8×8 k-mesh, spin-polarised): from 52 s (bands at 110 k-points) to 64 s (bands at 320 k-points) on 16 vCPUs (Intel Xeon), summing to 3.0 min.", "BoltzTraP2, band interpolation and Boltzmann transport, 2 runs (12 atoms, 5 bands): 3 s (257 irreducible k-points) and 4 s (110 irreducible k-points) on 4 vCPUs (AMD EPYC).", "Together these used 48 vCPU-minutes."]}}